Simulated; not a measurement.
{"formula": "Ba3NiRuIrO9", "space_group": "P-3m1", "property": "relaxed structure and formation energy", "method": {"name": "r²SCAN+U (U = 2.4 eV on Ni)", "program": "Our DFT code, and our DFT code for spin–orbit coupling, in r²SCAN's locally collinear form", "known_error": "On oxides and halides with a U in our tests, it missed measured formation enthalpies by 0.03 eV per atom and volumes by 1% on average. Its competing phases and elements may have used any of our builds. Put on one zero, their energies agreed within 0.13 meV per atom in nine of ten, but about one magnetic run in fifty ended in another state."}, "notes": ["A learned potential took the relaxation's first steps, and DFT finished it. No distortion of lower symmetry was looked for, except any that an order of spins or orbitals brings, so the crystal may be unstable against one.", "The values with spin–orbit coupling rest on a further run, with no atom moved and the spins started along c. All the others leave it out. In our tests on six compounds, our DFT code and VASP differed by 0.01 eV per atom on average in the coupling's effect on the formation energy.", "The hull is built from a list of measured and predicted phases of these elements, in the same method. Most of those were relaxed by a learned potential and then loosely by DFT, which in a few left the potential's cell as it was.", "The energies of the metals with a U, and of O₂, F₂ and Cl₂, each have a shift that is fitted to measured formation enthalpies.", "The states at the Fermi level are averaged over about 0.1 eV.", "A label such as Ba1 counts that element's sites, in the structure's order.", "Our list of phases has no other structure of this formula, so none was compared.", "The relaxed crystal is itself among the listed phases, one from the Materials Project.", "Its two gaps alone don't show whether spin–orbit coupling has inverted the bands.", "The magnetic orders were compared without spin–orbit coupling, which is strong on Ru and Ir, and can change which is lowest.", "r²SCAN+U can choose the wrong magnetic order, or give one to a crystal that really has none."], "caution": "Some of these results are doubtful; see the notes after them.", "values": {"formation_energy_eV_per_atom": -2.061, "energy_above_hull_meV_per_atom": 9, "band_gap_eV": 0.0, "states_at_fermi_level_per_eV_per_atom": 0.33, "unenhanced_sommerfeld_coefficient_mJ_per_K2_per_mol_of_atoms": 0.77, "density_g_per_cm3": 7.39, "volume_Å3_per_atom": 13.59, "magnetic_order": "ferrimagnetic", "kind_of_order_is_decided_in_this_method": false, "net_moment_μB_per_formula_unit": 1.0, "formation_energy_with_spin_orbit_eV_per_atom": -2.073, "band_gap_with_spin_orbit_eV": 0.1, "dimensions_of_bonding": 3, "is_polar": false, "nearest_neighbours_Å": {"Ru–O": 1.9, "Ir–O": 1.94, "Ni–O": 2.07, "Ba–O": 2.88}, "neighbours": {"Ba1, Ba2 and Ba3": "12 O at 2.88 to 2.96 Å", "Ni1 and Ni2": "6 O at 2.07 Å [NiO₆ octahedron]", "Ru": "6 O (3 at 1.90 and 3 at 2.03 Å) [RuO₆ octahedron, angles 80 to 95°]", "Ir": "6 O (3 at 1.94 and 3 at 2.02 Å) [IrO₆ octahedron, angles 81 to 93°]", "O1": "1 Ru at 1.90 Å, 1 Ni at 2.07 Å (Ru–O–Ni 178°) and 4 Ba (2 at 2.88, 1 at 2.91 and 1 at 2.95 Å)", "O2": "1 Ir at 1.94 Å, 1 Ni at 2.07 Å (Ir–O–Ni 179°) and 4 Ba (2 at 2.88, 1 at 2.89 and 1 at 2.91 Å)", "O3": "1 Ir at 2.02 Å, 1 Ru at 2.03 Å (Ir–O–Ru 84°) and 4 Ba (2 at 2.88, 1 at 2.92 and 1 at 2.96 Å)"}, "shortest_distances_of_other_pairs_Å": {"Ru–Ir": 2.7, "Ba–Ru": 3.43, "Ba–Ir": 3.45, "Ba–Ni": 3.53, "Ni–Ru": 3.97}, "lowest_mixture_of_other_formulas": [{"formula": "Ba3NiRu2O9", "space_group": "P6_3/mmc", "share_of_atoms": 0.5, "formation_energy_eV_per_atom": -2.164, "structure_is_from": "the Materials Project"}, {"formula": "Ba2NiIrO6", "space_group": "P-3m1", "share_of_atoms": 0.333, "formation_energy_eV_per_atom": -2.005, "structure_is_by_analogy": true}, {"formula": "BaIrO3", "space_group": "Pnma", "share_of_atoms": 0.167, "formation_energy_eV_per_atom": -1.915, "structure_is_from": "our own calculations"}], "energy_above_that_mixture_meV_per_atom": 9}, "structure": {"cell": {"a": 5.757, "c": 14.21}, "sites": [["Ba", "2c", 0, 0, 0.2485], ["Ba", "2d", "1/3", "2/3", 0.0858], ["Ba", "2d", "1/3", "2/3", 0.4119], ["Ni", "1a", 0, 0, 0], ["Ni", "1b", 0, 0, 0.5], ["Ru", "2d", "1/3", "2/3", 0.6533], ["Ir", "2d", "1/3", "2/3", 0.8433], ["O", "6i", 0.1712, 0.8288, 0.5824], ["O", "6i", 0.1706, 0.8294, 0.9176], ["O", "6i", 0.4848, 0.5152, 0.7492]], "relaxed_in": "r²SCAN+U (U = 2.4 eV on Ni)", "before_relaxation": {"source": "a calculated one from the Materials Project", "space_group": "P-3m1", "cell": {"a": 5.823, "c": 14.28}, "sites": [["Ba", "2c", 0, 0, 0.2495], ["Ba", "2d", "1/3", "2/3", 0.0867], ["Ba", "2d", "1/3", "2/3", 0.4125], ["Ni", "1a", 0, 0, 0], ["Ni", "1b", 0, 0, 0.5], ["Ru", "2d", "1/3", "2/3", 0.6577], ["Ir", "2d", "1/3", "2/3", 0.8402], ["O", "6i", 0.171, 0.829, 0.5843], ["O", "6i", 0.1709, 0.8291, 0.9159], ["O", "6i", 0.4886, 0.5114, 0.7499]]}}, "notes_on_the_results": {"notes": ["Through its 12 O, Ba1 shares faces with 6 Ba, 2 Ni, 3 Ru and 3 Ir, and corners with 12 Ba. Through its 12 O, Ba2 shares faces with 7 Ba, 3 Ni and 4 Ir, and corners with 9 Ba and 3 Ru. Through its 12 O, Ba3 shares faces with 7 Ba, 3 Ni and 4 Ru, and corners with 9 Ba and 3 Ir. Through its 6 O, Ni1 shares faces with 8 Ba, and corners with 6 Ir. Through its 6 O, Ni2 shares faces with 8 Ba, and corners with 6 Ru. Through its 6 O, Ru shares faces with 7 Ba and 1 Ir, and corners with 3 Ba and 3 Ni. Through its 6 O, Ir shares faces with 7 Ba and 1 Ru, and corners with 3 Ba and 3 Ni.", "The formation energy is relative to bcc Ba, Ni's fitted energy, hcp Ru, fcc Ir and O₂'s fitted energy.", "The BaIrO₃ in the mixture lies 11 meV per atom below a measured form, which is in space group C2/m (COD 4124001).", "The magnetic order is undecided, since the lowest states are too close to rank with confidence.", "The Ir ions lie on a symmetry axis and, by a rough count from the net moment, may have their d level partly filled, and no run started from a Jahn–Teller distortion that alternates from ion to ion. So r²SCAN+U could have missed a gap that needs such a distortion, or an order of the orbitals or charges.", "Occupations of the d shells' natural orbitals, out of 1 for each spin, with U = 2.4 eV on Ni: Ni1, majority 1.00 × 3, 0.99 × 2 and minority 0.99 × 3, 0.13 × 2; Ni2, majority 1.00 × 3, 0.99 × 2 and minority 0.99, 0.98 × 2, 0.14 × 2.", "The electrons with a U may settle in several states, and this is the lowest that a search found in this cell.", "The crystal comes out as a metal with its U, which suits insulators: a U favours moments, and an order of charges or orbitals that would open a gap can be missed.", "That build's U acts on slightly different orbitals, and its runs started from the ground state's moments, but not from its filling of the orbitals. The run with the coupling has a gap of 0.10 eV, and the ground state has none without it, where one under 0.05 eV counts as none. Of the run without the coupling, our DFT code warned, as it usually does for a metal with a U, that a state with another order of spins, orbitals or charges may be lower and have a gap.", "With spin–orbit coupling, Ir's spin density can point many ways within each atom, and r²SCAN has no unique form for that. The run with it takes the locally collinear form, which follows the spin's direction at each point. The gap and Ir's spin can depend strongly on that choice, and on the code. The projected form, which is our DFT code's default and takes only the spin along one axis, tends to give narrower gaps, and the multicollinear form wider ones. None is known to be the most accurate. We haven't tested this form's energies or densities of states against another code."]}, "run_times": {"relaxation_and_ground_state": ["The learned potential PET-OMat, first guess at the structure, which DFT may not use (30 atoms): 11 s on 4 vCPUs (AMD EPYC).", "Our DFT code, r²SCAN+U single point, 5 runs (30 atoms): from 27 s (36 k-points, spin-polarised) to 32 s (36 k-points, spin-polarised, light settings) on 4 vCPUs (AMD EPYC), summing to 2.6 min.", "Our DFT code, r²SCAN+U single point, 34 runs (spin-polarised): from 12 s (30 atoms, 50 k-points, light settings) to 3.4 min (60 atoms, 144 k-points) on 16 vCPUs (AMD EPYC), summing to 20 min.", "Our DFT code, r²SCAN+U search for the lowest filling of the orbitals, 2 runs (30 atoms, 9 k-points, spin-polarised, light settings): 26 s to 1.8 min each on 4 vCPUs (AMD EPYC).", "Our DFT code, r²SCAN+U relaxation, 6 runs (spin-polarised): from 35 s (30 atoms, 50 k-points, 6 steps) to 4.8 min (60 atoms, 48 k-points, 12 steps) on 16 vCPUs (AMD EPYC), summing to 10 min.", "Our DFT code, r²SCAN+U single point with band energies, 2 runs (30 atoms, 288 k-points, spin-polarised): 44 s (bands at 10 k-points) and 1.8 min (bands at 69 k-points) on 16 vCPUs.", "Our DFT code, r²SCAN+U single point (30 atoms, 50 k-points, with the density of states on a finer mesh, spin-polarised): 2.3 min on 16 vCPUs (Intel Xeon).", "Our DFT code, r²SCAN+U+SOC single point (30 atoms, 50 k-points, with the density of states on a finer mesh): 7.8 min on 16 vCPUs (Intel Xeon).", "Our DFT code, r²SCAN+U+SOC single point with band energies (30 atoms, 50 k-points, bands at 13 k-points, with a search for the band edges over many further k-points): 3.4 min on 16 vCPUs (Intel Xeon).", "Together these used 13 vCPU-hours."]}}